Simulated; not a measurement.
{"formula": "MgCdSe2", "space_group": "R3m", "property": "piezoelectric response", "method": {"name": "r²SCAN+rVV10, from the Berry phases and stresses of strained cells, the Born charges and the vibrations at Γ, at 0 K, with the response to a field in r²SCAN", "program": "dft", "known_error": "In our tests of r²SCAN on three crystals like wurtzite, d₃₃ was 2 to 20% from the measured one, and a soft crystal's coefficients, or those whose electrons' and atoms' parts largely cancel, can be much further off."}, "notes": ["The coefficients are the independent ones of one domain, in Voigt's notation, with x along a and y in the plane of a and b. e is for a held strain, and d for a free crystal. Both change sign in the inverted crystal.", "The remaining notes are on the crystal's structure and ground state.", "The gap in r²SCAN+rVV10 is typically 20 to 30% too narrow, by our tests."], "values": {"largest_longitudinal_e_C_per_m2": 0.29, "largest_longitudinal_d_pC_per_N": 6.1, "largest_shear_d_pC_per_N": 10.3, "size_of_hydrostatic_d_pC_per_N": 0.2, "largest_longitudinal_g_mV_m_per_N": 84.7, "largest_thickness_coupling_k2_percent": 1.4, "largest_shear_thickness_coupling_k2_percent": 3.3, "largest_clamped_film_e31f_C_per_m2": 0.26, "largest_harvesting_figure_GPa": 0.96, "e_C_per_m2": {"e15": 0.12, "e22": 0.19, "e31": 0.13, "e33": -0.29}, "d_pC_per_N": {"d15": 3.9, "d22": 4.6, "d31": 3.0, "d33": -6.1}, "elastic_constants_GPa": {"C11": 78.5, "C12": 41.8, "C13": 36.6, "C33": 82.5, "C44": 13.4, "C14": -6.9}}, "structure": {"cell": {"a": 4.256, "c": 20.802}, "sites": [["Mg", "3a", 0, 0, 0], ["Cd", "3a", 0, 0, 0.4979], ["Se", "3a", 0, 0, 0.3709], ["Se", "3a", 0, 0, 0.8768]], "relaxed_in": "r²SCAN+rVV10", "starting_structure": "a calculated one from the Alexandria database"}, "ground_state": {"method": "r²SCAN+rVV10", "program": "dft", "energy_above_hull_meV_per_atom": 15, "magnetic_order": "none"}, "notes_on_the_results": {"notes": ["The longitudinal e is largest in size along c, at −0.29 C/m². Of that, +0.59 comes from the electrons with the atoms held, and −0.88 from the atoms' shifts.", "A plate's most nearly longitudinal thickness vibration has a coupling k² of up to 1.4%, with the plate's normal along c. Along it, the static permittivity with the cell held is 7.9, and the stiffness against stretching is 82 GPa. A shear thickness vibration's k² is up to 3.3%, with the normal along (x, y, z) = (0.00, 0.59, 0.81). Its motion is along (x, y, z) = (0.00, 0.81, −0.59), with an e of 0.24 C/m² in size and a stiffness at zero field of 23.2 GPa. The static permittivity along that normal is 8.0.", "In a film that its substrate holds in the plane, the transverse coefficient e₃₁,f, which is the charge on its faces for a stretch in the plane, is up to 0.26 C/m² in size, with the film's normal along (x, y, z) = (0.00, 0.95, 0.31). With that normal, e₃₁,f is −0.26 C/m² for a stretch along (x, y, z) = (1.00, 0.00, 0.00), against −0.23 for one across that. Of the −0.26, +0.57 comes from the electrons with the atoms held, and −0.83 from the atoms' shifts, to which the vibration at 173 cm⁻¹ (63% Se and 37% Cd, by kinetic energy) gives −0.47. The harvesting figure e₃₁,f²/ε is up to 0.96 GPa, with the normal along c, where the film's relative permittivity is 8.0.", "In size, the largest longitudinal d is 6.1 pC/N, along c. The largest voltage coefficient g of a plate with electrodes on its faces, which is d over the free crystal's permittivity, both along its normal, is 84.7 mV m/N, along c. The largest shear coefficient of any cut is 10.3 pC/N in size, with the field along (x, y, z) = (0.00, 0.60, 0.80), and the shear in a plane that contains the field. The hydrostatic coefficient, which is the polarisation that an equal pressure on all sides gives, is 0.2 pC/N in size. For a field along the polar axis, in whichever sense gives the larger result, the least of the three principal strain coefficients is −3.0 pC/N."]}, "run_times": {"this_property": ["r²SCAN+rVV10 finite-difference Γ-point phonons with their ground state (4 atoms, 196 k-points): 21 s on 16 vCPUs (AMD EPYC).", "r²SCAN DFPT permittivity and Born charges with their ground state (4 atoms, 196 k-points, further k-points of its own for the field's response): 46 s on 4 vCPUs (AMD EPYC).", "r²SCAN+rVV10 single point with Berry-phase polarisation, 5 runs (4 atoms, 8×8×8 k-mesh): 14 to 26 s each on 4 vCPUs (AMD EPYC), summing to 1.9 min.", "Together these used 16 vCPU-minutes."]}}